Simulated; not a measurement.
{"formula": "NbVO4", "space_group": "C2/m", "property": "effective masses", "method": {"name": "r²SCAN+U without spin–orbit coupling or phonons, as the bare bands' conductivity masses, averaged over each edge's carriers at 300 K", "program": "The DFT code and BoltzTraP2 26.3.1"}, "notes": ["A carrier's mass is the harmonic mean over directions.", "The distance to the next band is the least at one k-point, among the states within 0.1 eV of the edge.", "The masses are averaged over magnetic domains.", "The moments are held in their order, which a real crystal may have lost at 300 K. Another order, even of nearly the same energy, can halve or double a heavy mass.", "These masses can depend strongly on the U, and with the same U two codes differed by a quarter in one of our tests. Real carriers in such a crystal may hop as small polarons, which are left out.", "The remaining notes are on the crystal's structure and ground state.", "In our tests on oxides, the gap in r²SCAN with a U missed measured ones by 0.5 eV on average, and was about as often too wide as too narrow.", "r²SCAN+U can choose the wrong magnetic order, or give one to a crystal that really has none."], "caution": "Some of these results are doubtful; see the notes after them.", "structure": {"cell": {"a": 12.576, "b": 3.825, "c": 6.707, "beta": 107.75}, "sites": [["Nb", "4i", 0.1028, 0, 0.229], ["V", "4i", 0.1998, 0, 0.812], ["O", "4i", 0.0537, 0, 0.8631], ["O", "4i", 0.1398, 0, 0.5104], ["O", "4i", 0.2559, 0, 0.1423], ["O", "4i", 0.3646, 0, 0.7974]], "relaxed_in": "r²SCAN+U (U = 1 eV on V)", "starting_structure": "a calculated one from the Alexandria database"}, "values": {"electron_mass_mₑ": 6.8, "electron_masses_by_direction_mₑ": {"at 6° from c": 4.5, "along b": 7.4, "at 6° from the normal to the bc plane": 12}, "electron_density_of_states_mass_mₑ": 6.9, "effective_density_of_conduction_states_at_300_K_per_cm3": 4.5e+20, "distance_to_the_next_conduction_band_of_its_spin_eV": 0.02, "hole_mass_mₑ": 11, "hole_masses_by_direction_mₑ": {"at 9° from c": 7.4, "along b": 9.6, "at 9° from the normal to the bc plane": 22}, "hole_density_of_states_mass_mₑ": 10, "effective_density_of_valence_states_at_300_K_per_cm3": 8e+20, "distance_to_the_next_valence_band_of_its_spin_eV": 0.0}, "ground_state": {"method": "r²SCAN+U", "program": "dft", "energy_above_hull_meV_per_atom": 0, "magnetic_order": "antiferromagnetic"}, "notes_on_the_results": {"notes": ["The gap of these bands, 1.48 eV, is well under HSE06's, 2.88, but HSE06 can overstate the gaps of such compounds, so either may be the nearer.", "The magnetic cell is twice as large as the crystal's primitive cell. That folds the bands, so the next band can be the same one, brought from another wavevector."], "on_the_method": {"known_error": "We have no test on magnets or on bands as narrow as its electrons' and holes', whose masses depend strongly on the functional and the U, and whose real carriers often hop as small polarons."}}, "run_times": {"this_property": ["r²SCAN+U single point with band energies, 5 runs (24 atoms, 144 k-points, spin-polarised): from 21 s (bands at 1 k-point) to 89 s (bands at 320 k-points) on 16 vCPUs (AMD EPYC), summing to 5.1 min.", "BoltzTraP2, band interpolation and Boltzmann transport (24 atoms, 12 bands, 361 irreducible k-points): 5 s on 4 vCPUs (Intel Xeon).", "Together these used 82 vCPU-minutes."]}}